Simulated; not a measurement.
{"formula": "La4MgRu", "space_group": "F-43m", "property": "vacancy", "of": {"defect": "Mg vacancy", "charge": 0}, "method": {"name": "r²SCAN supercell, relaxed in a fixed cell", "program": "dft", "known_error": "In 25 pure metals the vacancy's energy was 0.3 eV from the measured one on average and up to 1.1 eV off; no alloy or metallic compound was checked, and of magnetic compounds only two oxides, whose O vacancies were 0.3 and 0.9 eV too high."}, "notes": ["It is in a supercell of 48 atoms that repeats every 10.1 Å.", "In the compound the chemical potential of Mg is at most its element's, and wherever it is lower, the vacancy costs less by as much."], "structure": {"cell": {"a": 14.325}, "sites": [["La", "16e", 0.0939, 0.0939, 0.0939], ["La", "24f", 0.3095, 0, 0], ["La", "24g", 0.5634, 0.25, 0.25], ["Mg", "16e", 0.3275, 0.3275, 0.3275], ["Ru", "16e", 0.8858, 0.8858, 0.8858]], "relaxed_in": "r²SCAN", "starting_structure": "a calculated one from the Materials Project"}, "values": {"formation_energy_with_its_atom_put_in_its_element_eV": 1.37, "the_same_with_no_atom_moved_eV": 1.41, "element_as": "hcp Mg (space group P6_3/mmc)", "change_of_net_moment_muB": 0.0}, "ground_state": {"method": "r²SCAN", "program": "dft", "energy_above_hull_meV_per_atom": 0, "magnetic_order": "none"}, "notes_on_the_results": {"notes": ["Relaxing moves the nearest atoms: 3 Mg by 0.01 Å outwards on average; 9 La by 0.01 Å outwards on average.", "The vacancy is set against the supercell relaxed without it, which lies 0.04 eV under the undistorted crystal. A learned potential (PET-OMat) gave DFT its first guess, and found no other low minimum by pushing the atoms around this vacancy."]}, "run_times": {"this_property": ["The learned potential PET-OMat, relaxations of a supercell with a vacancy (47 atoms, 1 defect position): 21 s on 16 vCPUs (AMD EPYC).", "r²SCAN relaxation in a fixed cell, 2 runs (16 k-points): 91 s (48 atoms, 5 steps) and 2.0 min (47 atoms, 8 steps) on 16 vCPUs (AMD EPYC).", "r²SCAN single point, 6 runs: from 24 s (24 atoms, 6×6×6 k-mesh) to 6.1 min (47 atoms, 16 k-points, spin-polarised) on 16 vCPUs (AMD EPYC), summing to 20 min.", "r²SCAN single point (24 atoms, 32 k-points): 30 s on 4 vCPUs (AMD EPYC).", "Together these used 6.4 vCPU-hours.", "Its runs, timed or not, include those on the perfect crystal, but not any shared ones behind its element's energy."]}}